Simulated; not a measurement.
{"formula": "CrBrF6", "space_group": "P2_1", "property": "magnetic ordering temperature, exchange couplings and magnons", "method": {"name": "r²SCAN+rVV10 fit to collinear orders' energies, with a classical Monte Carlo", "program": "The DFT code and UppASD 6.0.2", "known_error": "On insulators in our tests, it came within a quarter of the measured ordering temperature for 8 of 17, and was mostly too high."}, "notes": ["These values belong to the calculated collinear order, which may well not be the real one, and another order would have others.", "The couplings are from the energies of collinear orders, with the relaxed crystal held. 15 runs were made, in cells of up to 32 atoms. The k-meshes have 20 to 40 points.", "The magnons are from linear spin-wave theory without anisotropy.", "The Curie–Weiss temperature is much rougher than an ordering temperature, and can have the wrong sign where couplings compete.", "A coupling's neighbours are the number of such pairs that an atom of its first site has, on average.", "With the same couplings, quantum spins S would have mean-field and Curie–Weiss temperatures (S + 1)/S times as large as these classical ones.", "For Cr, Mn, Fe and Ni, r²SCAN's couplings are about 1.2 to 2.2 times too strong (judging by Alaei et al., arXiv:2504.15764). Classical spins order too low, which partly hides that in the temperature.", "The remaining notes are on the crystal's structure and ground state.", "Without a U, the gap in r²SCAN+rVV10 of a compound with moments on an open d shell can be several times too narrow.", "r²SCAN+rVV10 can choose the wrong magnetic order, or give one to a crystal that really has none."], "caution": "Some of these results are doubtful; see the notes after them.", "structure": {"cell": {"a": 4.646, "b": 4.622, "c": 10.786, "beta": 96.26}, "sites": [["Cr", "2a", 0.2325, 0, 0.4365], ["Br", "2a", 0.2382, 0.5394, 0.1845], ["F", "2a", -0.012, 0.2851, 0.6901], ["F", "2a", 0.1203, 0.809, 0.0739], ["F", "2a", 0.0656, 0.7819, 0.5624], ["F", "2a", 0.4249, 0.3572, 0.0735], ["F", "2a", 0.3968, 0.2001, 0.3083], ["F", "2a", 0.4653, 0.2194, 0.5608]], "relaxed_in": "r²SCAN+rVV10", "starting_structure": "a guess, made by putting other elements into another crystal's structure, and relaxing or resizing it with learned potentials"}, "values": {"neel_temperature_K": 19, "mean_field_temperature_K": 47, "curie_weiss_temperature_K": -52, "model_keeps_the_order": true, "magnon_bandwidth_meV": 8.2, "fastest_magnon_speed_km_per_s": 2.9, "slowest_magnon_speed_km_per_s": 0.12, "mean_spins_with_what_they_induce_μB": {"Cr": 3.0}, "chief_couplings": [{"pair": "Cr–Cr", "distance_Å": 3.54, "neighbours": 2, "spins": "opposed", "J_meV": -3.17}, {"pair": "Cr–Cr", "distance_Å": 3.56, "neighbours": 2, "spins": "opposed", "J_meV": -3.24}, {"pair": "Cr–Cr", "distance_Å": 4.62, "neighbours": 2, "spins": "parallel", "J_meV": -0.18}, {"pair": "Cr–Cr", "distance_Å": 4.65, "neighbours": 2, "spins": "parallel", "J_meV": -0.03}, {"pair": "Cr–Cr", "distance_Å": 6.55, "neighbours": 2, "spins": "parallel", "J_meV": -0.09}, {"pair": "Cr–Cr", "distance_Å": 9.71, "neighbours": 2, "spins": "opposed", "J_meV": 0.0}]}, "ground_state": {"method": "r²SCAN+rVV10", "program": "dft", "energy_above_hull_meV_per_atom": 20, "magnetic_order": "antiferromagnetic"}, "notes_on_the_results": {"notes": ["They are fitted to E = −Σ J e·e over pairs of unit vectors, so a positive J favours parallel spins. There are 6 couplings, out to 9.7 Å, which take in those of longer bonds. The fit has no separate term for 5 bonds within that reach, the shortest at 6.55 Å, so their couplings are either missing or taken in by others. The fit misses the energies by 0.00 meV per spin, where those energies span 13 meV per spin.", "All of one atom's couplings add up to: Cr +12.2 meV. In such a sum each counts as positive where it favours this order. In the model, parallel spins lie 13 meV per spin above this order, with the structure held.", "In the model this order is stable against every small turn, so no spiral, canting or other order lies lower.", "In one direction its order has next to no stiffness, since its layers or chains are hardly coupled or since couplings cancel, and a lone layer or chain of such spins never quite orders. So the Monte Carlo's figure is only an estimate: the temperature at which the order spreads across the finite sample that was simulated, or across one of its layers. Whether and where the real crystal orders would depend on its anisotropy and on quantum fluctuations, which are left out.", "The remaining notes are on the crystal's structure and ground state.", "The crystal's relaxation moved far from the starting structure."]}, "run_times": {"this_property": ["r²SCAN+rVV10 single point, 14 runs (spin-polarised): from 9 s to 26 s (both of those: 32 atoms, 24 k-points) on 16 vCPUs, summing to 4.1 min.", "r²SCAN+rVV10 single point (16 atoms, 40 k-points, spin-polarised): 35 s on 4 vCPUs (Intel Xeon).", "UppASD, classical Heisenberg Monte Carlo temperature scan with the model's ground state and spin waves (2 spins and 12 couplings per cell, supercells of some thousands of spins): 25 s on 16 vCPUs (AMD EPYC).", "Together these used 75 vCPU-minutes."]}}